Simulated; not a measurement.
{"formula": "HfTi5N5", "space_group": "C2/m", "property": "vacancy", "of": {"defect": "Ti vacancy", "site": ["Ti", "2c", 0, 0, 0.5], "charge": 0}, "method": {"name": "r²SCAN supercell, relaxed in a fixed cell", "program": "dft", "known_error": "In 25 pure metals the vacancy's energy was 0.3 eV from the measured one on average and up to 1.1 eV off; no alloy or metallic compound was checked, and of magnetic compounds only two oxides, whose O vacancies were 0.3 and 0.9 eV too high."}, "notes": ["It is in a supercell of 88 atoms that repeats every 9.6 Å.", "In the compound the chemical potential of Ti is at most its element's, and wherever it is lower, the vacancy costs less by as much.", "An element's sites are numbered in the order in which the structure lists them.", "The values leave out spin–orbit coupling."], "values": {"formation_energy_with_its_atom_put_in_its_element_eV": 2.51, "the_same_with_no_atom_moved_eV": 3.07, "element_as": "ω-Ti (space group P6/mmm, lower in r²SCAN than its usual form)", "change_of_net_moment_muB": 0.0}, "structure": {"cell": {"a": 9.59, "b": 4.314, "c": 6.043, "beta": 108.58}, "sites": [["Hf", "2a", 0, 0, 0], ["Ti", "2c", 0, 0, 0.5], ["Ti", "4i", 0.3232, 0, 0.6661], ["Ti", "4i", 0.3276, 0, 0.1605], ["N", "2b", 0, 0.5, 0], ["N", "4i", 0.1683, 0, 0.8297], ["N", "4i", 0.1685, 0, 0.3399]], "relaxed_in": "r²SCAN", "starting_structure": "a calculated one from the Alexandria database"}, "ground_state": {"method": "r²SCAN", "program": "dft", "energy_above_hull_meV_per_atom": 36, "magnetic_order": "none"}, "notes_on_the_results": {"notes": ["Of the sites that DFT relaxed, the cheapest is Ti1.", "Relaxing moves the nearest atoms: 4 N by 0.09 Å outwards.", "A learned potential (PET-OMat) gave DFT its first guesses, and found no other low minimum by pushing the atoms around this vacancy. Also relaxed: Ti3, 0.39 eV higher (its largest move is N's 0.13 Å); Ti2, 0.82 eV higher (its largest move is N's 0.11 Å). That comparison is only on the relaxation's coarser k-points."]}, "run_times": {"this_property": ["The learned potential PET-OMat, relaxations of a supercell with a vacancy (87 atoms, 3 defect positions): 51 s on 16 vCPUs (AMD EPYC).", "r²SCAN relaxation in a fixed cell, 5 runs (3×3×3 k-mesh): from 40 s (88 atoms, 5 steps) to 3.4 min (87 atoms, spin-polarised, 2 steps) on 16 vCPUs (AMD EPYC), summing to 7.5 min.", "r²SCAN single point, 10 runs (87 atoms): from 31 s (3×3×3 k-mesh) to 8.4 min (3×3×3 k-mesh, spin-polarised) on 16 vCPUs (AMD EPYC), summing to 41 min.", "r²SCAN single point, 2 runs (11 atoms): 24 s (216 k-points) and 2.4 min (1,280 k-points) on 4 vCPUs (Intel Xeon).", "Together these used 13 vCPU-hours.", "Its runs, timed or not, include those on the perfect crystal, but not any shared ones behind its element's energy."]}}